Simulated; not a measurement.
{"formula": "BP3N6", "space_group": "P2_1/c", "property": "dielectric response", "method": {"name": "r²SCAN perturbation theory, at 0 K", "program": "dft", "known_error": "In our tests against measurements, in r²SCAN, electronic permittivities of main-group and closed-shell compounds were typically 4% too high (65 crystals), and static ones under 20 were 4% off (85, mostly measured at room temperature)."}, "notes": ["The indices and the reflectance, at normal incidence, hold well below the gap and above the vibrations, and the polarisability is by Clausius and Mossotti's relation. A single permittivity is a mean over directions, and the single index and the reflectance follow from the mean electronic permittivity. The principal indices are listed lowest first, and the birefringence is their spread.", "Tensors have x along a and y in the plane of a and b, and a Born tensor is that of the atom at its site's listed position, with a row for each direction of the field. An element's sites are numbered in the structure's order.", "The listed frequencies are harmonic, at Γ and transverse, with each degenerate set given once. Stability away from Γ wasn't calculated.", "The remaining notes are on the crystal's structure and ground state.", "The gap in r²SCAN is typically 20 to 30% too narrow, by our tests."], "structure": {"cell": {"a": 5.045, "b": 4.551, "c": 17.39, "beta": 106.4}, "sites": [["B", "4e", 0.2147, 0.0911, 0.3766], ["P", "4e", 0.0441, 0.0947, 0.2058], ["P", "4e", 0.2157, 0.6133, 0.036], ["P", "4e", 0.4602, 0.0888, 0.1181], ["N", "4e", 0.0548, 0.5543, 0.7946], ["N", "4e", 0.0757, 0.0154, 0.443], ["N", "4e", 0.2255, 0.068, 0.8578], ["N", "4e", 0.2878, 0.5559, 0.5372], ["N", "4e", 0.3298, 0.0498, 0.1902], ["N", "4e", 0.4909, 0.0566, 0.5947]], "relaxed_in": "r²SCAN", "starting_structure": "a calculated one from the Open Quantum Materials Database"}, "values": {"static_permittivity": 7.92, "electronic_permittivity": 4.28, "ionic_permittivity": 3.64, "refractive_index": 2.07, "principal_refractive_indices": [2.036, 2.07, 2.102], "birefringence": 0.067, "reflectance_below_the_gap": 0.121, "electronic_polarisability_Å3_per_formula_unit": 11.9, "static_permittivity_tensor": [[8.37, 0, 0.04], [0, 7.92, 0], [0.04, 0, 7.46]], "electronic_permittivity_tensor": [[4.41, 0, 0.06], [0, 4.29, 0], [0.06, 0, 4.16]], "born_charges_e": [{"site": "B", "mean": 2.51, "tensor": [[2.42, 0.08, -0.17], [0, 2.4, 0], [-0.15, -0.27, 2.7]]}, {"site": "P1", "mean": 3.97, "tensor": [[4.36, -0.06, 0.24], [0.01, 3.71, -0.38], [-0.82, 0.14, 3.85]]}, {"site": "P2", "mean": 3.52, "tensor": [[3.56, 0.43, 0.63], [0.04, 3.93, -0.17], [1.1, 0.67, 3.09]]}, {"site": "P3", "mean": 4.06, "tensor": [[4.53, -0.09, -0.65], [0.3, 3.96, 0.61], [-0.02, -0.41, 3.68]]}, {"site": "N1", "mean": -2.42, "tensor": [[-1.62, 0.59, -0.22], [0.42, -2.71, -0.08], [0.14, -0.3, -2.95]]}, {"site": "N2", "mean": -2.23, "tensor": [[-2.58, 0.24, 0.38], [0.12, -1.55, 0.21], [0.13, 0.47, -2.57]]}, {"site": "N3", "mean": -2.42, "tensor": [[-2.81, 0.3, -0.68], [0.04, -2.55, -0.31], [-0.61, -0.35, -1.88]]}, {"site": "N4", "mean": -2.18, "tensor": [[-1.65, 0.47, -0.23], [0.54, -2.97, 0.78], [-0.44, 0.74, -1.94]]}, {"site": "N5", "mean": -2.44, "tensor": [[-3.67, 0.08, 1.15], [-0.05, -1.45, -0.11], [1.3, 0.03, -2.2]]}, {"site": "N6", "mean": -2.36, "tensor": [[-2.55, 0.29, -0.44], [-0.04, -2.77, -0.53], [-0.63, -0.41, -1.77]]}], "infrared_active_frequencies_cm-1": [126, 134, 180, 228, 247, 282, 283, 314, 323, 342, 361, 363, 402, 445, 448, 468, 474, 490, 496, 507, 508, 523, 527, 554, 570, 575, 584, 726, 749, 765, 784, 789, 807, 819, 833, 855, 862, 863, 868, 904, 916, 924, 944, 946, 953, 978, 979, 998, 1011, 1019, 1046, 1097, 1103, 1258, 1284, 1291, 1333], "permittivity_that_each_adds": [0.01, 0.01, 0.01, 0.13, 0.04, 0.0, 0.01, 0.0, 0.02, 0.0, 0.02, 0.0, 0.01, 0.05, 0.02, 0.03, 0.15, 0.05, 0.0, 0.13, 0.29, 0.09, 0.01, 0.07, 0.0, 0.15, 0.0, 0.0, 0.06, 0.02, 0.03, 0.03, 0.03, 0.0, 0.02, 0.26, 0.21, 0.25, 0.03, 0.26, 0.02, 0.12, 0.04, 0.04, 0.19, 0.01, 0.0, 0.15, 0.06, 0.19, 0.0, 0.0, 0.02, 0.08, 0.07, 0.14, 0.01], "other_optical_frequencies_cm-1": [127, 142, 174, 194, 203, 204, 283, 284, 296, 298, 363, 368, 372, 415, 429, 434, 456, 456, 460, 476, 489, 491, 511, 525, 543, 547, 557, 561, 583, 601, 704, 745, 770, 779, 782, 788, 814, 822, 857, 861, 872, 878, 903, 927, 934, 956, 960, 973, 974, 1000, 1004, 1037, 1063, 1089, 1167, 1169, 1290, 1291, 1328, 1329], "highest_polar_longitudinal_frequency_cm-1": 1403}, "ground_state": {"method": "r²SCAN", "program": "dft", "energy_above_hull_meV_per_atom": 11, "magnetic_order": "none"}, "notes_on_the_results": {"notes": ["Of the 3.64 that the ions add to the mean permittivity, 0.29 comes from the vibration at 508 cm⁻¹ (kinetic energy 65% N and 35% P). The lowest vibration that adds 0.1 or more is at 228 cm⁻¹ (77% N and 22% P), and adds 0.13. The polar vibrations' mean frequency, weighted by what each adds and taken over inverse squares, is 587 cm⁻¹. That leaves out those under 228 cm⁻¹, which together add only 0.03.", "The lowest optical vibration's kinetic energy is 50% P and 44% N, and the highest one's 77% N and 19% P.", "The structure's symmetry forbids piezoelectricity."]}, "run_times": {"this_property": ["r²SCAN DFPT Γ-point phonons, permittivity and Born charges with their ground state (40 atoms, 24 k-points, further k-points of its own for the field's response): 1.8 min on 16 vCPUs (Intel Xeon)."]}}